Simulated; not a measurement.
{"formula": "Na4AgF5", "space_group": "Immm", "property": "point defect", "of": {"defect": "interstitial H"}, "method": {"name": "r²SCAN supercell at one k-point, searched from several starting structures in PBEsol, relaxed in VASP, given its energies by single points in our DFT code, corrected for its size, and set against HSE06's band edges", "program": "VASP 6.6.1 for the supercells' structures, with our DFT code for their energies, our DFT code for the band edges and the permittivity, and pydefect 0.10.1 for the correction", "known_error": "Hydrogen's levels were 0.07 eV from measured ones on average in eight semiconductors, though in wide gaps it came out deep where a shallow state is also seen; formation energies were 0.5 eV off for Schottky and Frenkel pairs, nearly all in halides, and a like calculation of neutral oxygen vacancies was 0.8 eV off. All those tests but the oxygen vacancies' had VASP's energies for the supercells, and not our DFT code's. The cells weren't relaxed again in our DFT code, which would usually change the energies only slightly. A capture's relaxation and emission peak are more sensitive to that."}, "notes": ["Charges from +1 to −1 were calculated, in a supercell of 60 atoms whose images lie 9.8 Å apart. There, at one mean-value k-point, away from Γ, VASP relaxed twelve defect structures with PBEsol, and then, with r²SCAN, the best at each charge that the defect held. A relaxation stops, often at its first step in the second functional, once it is predicted to gain under 4 meV more in the first or 8 meV in the second, and that gain is counted. One that runs out of steps may have up to 50 meV left. The size correction (after Kumagai and Oba) uses a static permittivity of 5.4 to 6.7 by axis.", "F₂ and H₂ are taken as no richer than at 1000 K and 1 bar, and all else is at 0 K. Steam and hydrogen's other gaseous compounds are counted only as solids at 0 K, so in a crystal that hydrogen reduces easily the true formation energy is higher.", "Only its likeliest places were calculated, so a lower one may have been missed. Only the nearest neighbours are listed, so longer bonds may be left out. HSE06 often makes so wide a gap too narrow, by a few tenths of an eV or, in the widest, by over 2 eV, so levels may lie further from one edge or both than is given, and one just inside the true gap may be missed. The edges' error also passes into the formation energies of charged states, and of those with a shallow or localised carrier.", "The remaining notes are on the crystal's structure and ground state.", "r²SCAN puts Cu's and Ag's filled d levels too high, so such a compound's gap is typically 1 to 2 eV too narrow, and can close."], "structure": {"cell": {"a": 3.266, "b": 4.675, "c": 16.746}, "sites": [["Na", "4i", 0, 0, 0.2043], ["Na", "4i", 0, 0, 0.3977], ["Ag", "2a", 0, 0, 0], ["F", "2d", 0.5, 0, 0.5], ["F", "4j", 0.5, 0, 0.1116], ["F", "4j", 0.5, 0, 0.3012]], "relaxed_in": "r²SCAN", "starting_structure": "a calculated one, made by putting other elements into a structure from the Materials Project or the Crystallography Open Database and relaxing it with the learned potential PET-OMat"}, "values": {"host_band_gap_eV": 3.68, "stable_charges": [1, -1], "transition_levels": [{"charges": "+1/-1", "above_valence_band_eV": 2.36, "below_conduction_band_eV": 1.31}], "formation_energy_with_fermi_level_at_valence_band_top_eV": {"+1": 0.83, "0": 3.4, "-1": 5.56}, "formation_energy_with_fermi_level_in_mid_gap_eV": 2.67, "growth_for_these_energies": {"favours_the_defect": "most", "chemical_potentials_from_elements_at_0_K_eV": {"H": -1.71}, "in_equilibrium_with": ["the phases into which the crystal would decompose, in its place", "solid NaF from the Materials Project", "solid NaAgF₂ (structure by analogy)", "solid NaAg₄F₄ from our own calculations", "solid NaHF₂ from the Materials Project"]}, "capture_of_a_carrier": {"charge_before": -1, "captures": "hole", "zero_phonon_line_eV": 2.16, "relaxation_energy_eV": null, "mean_phonon_energy_meV": null, "huang_rhys_factor": null, "classical_barrier_to_nonradiative_capture_eV": null, "emission_peak_if_radiative_eV": null, "emission_width_at_300_K_eV": null}}, "ground_state": {"method": "r²SCAN", "program": "our DFT code", "energy_above_hull_meV_per_atom": 15, "magnetic_order": "none"}, "notes_on_the_results": {"notes": ["Aligned by the mean electrostatic potential, HSE06's valence-band top lies 1.03 eV below r²SCAN's, and its conduction-band bottom 0.46 eV above r²SCAN's, whose gap is 2.19 eV with the supercell's settings. Unless it is said below, a deep level stays put while those edges move, so its depth changes by that edge's shift.", "The formation energies and levels are from single points in our DFT code with r²SCAN, at the same k-point, on the structures that VASP relaxed: the perfect cell's and the defect's at charges of +1, 0 and −1. The elements' energies are our DFT code's too, as the chemical potentials are. The structures, the spins, the orbitals that decide which states count and the relaxation that follows a capture are VASP's. So are r²SCAN's own gap and band edges above, and the energy by which the perfect crystal traps a carrier, which therefore compares only roughly with the energies here.", "The level (+1/−1) takes more than one electron at once (negative U), and there the charge 0 lies 0.20 eV higher.", "At a charge of +1, it has 2 F at 1.11 to 1.15 Å. At a charge of −1, it has 2 Ag at 1.75 Å and 2 Na at 2.16 Å.", "These energies put the crystal 15 meV per atom above its competing phases of other formulas, which is within the functional's error, so it is taken as level with them, which narrows the chemical potentials' range or fixes them. From H₂ gas at 1000 K and 1 bar, whatever else that would form, H⁺ costs −0.17 eV with the Fermi level at the valence-band top.", "At a charge of −1 the defect can capture a hole from the valence-band top, which frees 2.16 eV. The energy that the atoms then give to phonons is uncertain, since before they move the captured carrier may lie partly in a band, so it isn't given, and nor is what follows from it. Any error in HSE06's gap passes into these energies. This capture is at the level (0/−1), 2.16 eV above the valence-band top and 1.52 eV below the conduction-band bottom. That isn't among the levels above, since the state at a charge of 0 misses being stable by 0.20 eV where it comes nearest. In that state, with one unpaired electron and 67% of the atoms' spin on two Ag and one H, it has 2 Ag at 1.71 Å. The hole is taken from its band's edge, though by this method it first traps itself in this crystal, by 1.19 eV, which would lower the zero-phonon line by as much."]}, "run_times": {"this_property": ["Our DFT code, r²SCAN single point (10 atoms, 80 k-points): 6 s on 4 vCPUs (Intel Xeon).", "Our DFT code, HSE06 single point with band energies (10 atoms, 100 k-points, bands at 1 k-point): 17 s on 16 vCPUs (AMD EPYC).", "Our DFT code, r²SCAN single point with band energies (10 atoms, 200 k-points, bands at 4 k-points): 12 s on 4 vCPUs (Intel Xeon).", "Our DFT code, r²SCAN DFPT Γ-point phonons, permittivity and Born charges with their ground state (10 atoms, 80 k-points, further k-points of its own for the field's response): 33 s on 16 vCPUs (Intel Xeon).", "pydefect, finite-size charge corrections, 13 runs: 2 to 3 s each on 4 vCPUs (AMD EPYC), summing to 33 s.", "Our DFT code, r²SCAN single point, 4 runs (1 k-point): from 28 s (61 atoms, charged cell) to 55 s (61 atoms, spin-polarised) on 4 vCPUs (Intel Xeon), summing to 2.4 min.", "Its runs, timed or not, include those on the perfect crystal, and any on an element, but not those behind its hull of competing phases."]}}